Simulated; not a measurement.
{"material": "amorphous Si₈₁B₁₉ oxynitride with 50% N", "nominal_atomic_percent": {"B": 7.53, "N": 30.19, "O": 30.19, "Si": 32.09}, "how_its_cells_were_made": "The learned potential PET-MAD-S 1.6 cooled 6 melts of about 99 atoms (starting temperature 4000 to 4400 K) at 110 to 120 K/ps, with its pressure corrected to DFT's, to 45% of their starting temperature, and then to 300 K in a few ps. VASP, in r²SCAN+rVV10 without spin, then relaxed each glass's atoms and volume at 0 K. Springs kept the hot anions from pairing. So fast a quench leaves more disorder than a real glass has, and the composition may really crystallise or unmix.", "caution": "Some of these results are doubtful; see the notes after them.", "cell": "Number 6 of 6. One cell's values scatter about the glass's.", "atoms_in_the_cell": {"B": 7, "N": 29, "O": 29, "Si": 31}, "structure": {"method": "A learned potential's quench, last relaxed in r²SCAN+rVV10 by our DFT code.", "cubic_cell_side_angstrom": 11.055, "positions_angstrom": {"B": [[5.89, 0.9, 7.39], [2.86, 7.13, 10.25], [8.39, 5.43, 1.88], [7.07, 10.01, 3.02], [3.16, 7.6, 7.67], [10.86, 8.54, 8.0], [1.45, 6.87, 7.88]], "N": [[6.7, 0.03, 4.01], [2.29, 6.9, 6.69], [7.68, 2.26, 2.05], [7.59, 1.38, 10.76], [10.64, 5.94, 10.69], [6.77, 8.24, 10.7], [3.72, 1.26, 10.21], [1.33, 4.85, 1.68], [3.87, 3.13, 1.44], [7.05, 1.65, 7.86], [0.02, 7.13, 8.06], [0.77, 0.79, 9.82], [8.77, 7.22, 4.49], [2.77, 2.36, 6.05], [2.51, 7.16, 8.88], [5.64, 3.75, 3.71], [10.88, 5.24, 4.28], [9.98, 0.74, 1.06], [10.07, 2.99, 11.02], [7.16, 8.62, 3.3], [10.78, 9.8, 8.04], [7.76, 2.44, 4.88], [2.51, 3.17, 3.46], [8.28, 4.75, 3.17], [5.55, 1.44, 6.1], [9.56, 0.13, 4.9], [7.59, 10.54, 1.77], [4.08, 8.67, 7.45], [0.33, 1.25, 6.97]], "O": [[0.3, 6.95, 2.22], [2.09, 2.64, 8.59], [7.7, 10.24, 9.05], [4.3, 9.53, 9.97], [6.35, 6.19, 4.75], [2.71, 10.94, 8.28], [9.72, 9.17, 2.42], [6.37, 8.52, 5.91], [1.96, 7.12, 0.2], [2.27, 6.24, 3.91], [4.04, 5.18, 5.48], [8.66, 6.76, 1.81], [5.36, 10.89, 7.99], [9.17, 4.7, 5.86], [5.29, 0.9, 1.34], [4.4, 10.23, 5.2], [9.28, 9.42, 10.94], [1.22, 0.75, 4.36], [1.37, 2.14, 1.03], [4.13, 1.36, 3.81], [0.64, 4.01, 6.82], [6.29, 4.1, 6.37], [9.15, 5.03, 9.09], [4.06, 7.73, 4.93], [4.2, 7.08, 10.63], [9.46, 1.07, 8.85], [8.34, 4.75, 0.67], [8.83, 7.7, 9.12], [10.66, 2.64, 4.84]], "Si": [[4.76, 8.81, 5.88], [8.09, 8.91, 9.95], [7.09, 7.65, 4.73], [9.57, 4.58, 10.64], [10.7, 4.08, 5.56], [8.85, 2.07, 0.73], [8.15, 0.81, 4.54], [10.86, 0.39, 8.37], [7.91, 0.81, 9.13], [4.21, 2.98, 3.14], [2.38, 1.87, 4.58], [5.22, 8.28, 10.41], [5.22, 0.49, 4.78], [10.91, 1.05, 5.3], [4.06, 10.09, 8.46], [9.91, 6.5, 9.2], [0.76, 6.24, 0.8], [6.83, 2.57, 6.35], [4.24, 1.81, 0.51], [5.55, 4.83, 5.1], [9.24, 10.24, 1.28], [8.74, 7.97, 2.91], [7.37, 3.29, 3.39], [2.11, 3.37, 1.8], [6.89, 0.92, 1.21], [9.19, 5.56, 4.45], [1.51, 2.59, 7.07], [3.08, 6.48, 5.25], [2.37, 1.18, 9.28], [0.13, 1.59, 0.12], [0.94, 5.75, 3.16]]}}, "density": {"method": "The volume that VASP's r²SCAN+rVV10 gave after the learned potential's quench.", "known_error": "It was 4% from the measured density (root mean square) in 45 oxide glasses and dense films.", "caution": "Some of these results are doubtful; see the notes after them.", "g_per_cm3": 2.23, "notes_on_the_results": {"caution": ["In this cell, 7.5% of the volume lies over 2.2 Å from any atom, where another cell of this glass has 1%. Such holes can put the density, the conductivity and the dielectric constants far under a dense film's."]}}, "thermal_conductivity": {"method": "Calculated by the harmonic theory of Allen and Feldman, in r²SCAN+rVV10 without spin, by our plane-wave PAW DFT code. That relaxed the cell's atoms again at its volume, to 0.003 eV/Å, and found its force constants by perturbation theory, at 500 eV and Γ. They were interpolated to 4×4×4 wavevectors, with the long-ranged forces of the Born charges. A mode's diffusivity sums its couplings to the others by the heat flux, and we gave that sum's delta function a Gaussian's standard deviation of 1.8 meV, which is four spacings of the lower half of the modes. The modes have Bose–Einstein statistics, and the structure is frozen at every temperature. Anharmonicity, the long free paths of sound waves, any electrons' heat and a film's interfaces are left out.", "known_error": "It usually reads low, and it failed its check on films. For about 55 bulk oxide glasses at room temperature, it gave a median 0.8 of the measured value, and 0.65 to 1.1 for eight in ten. About a quarter of those were measured as diffusivities, which we multiplied by our own heat capacities. For 19 oxide and nitride films the median was 0.8 too, but that range was 0.5 to 1.6, and it predicted the changes between one laboratory's films no better than assuming none. In–Zn and In–Ga–Zn oxides read 0.45 to 0.75, and no oxide of Hf or Zr could be checked. Other temperatures are nearly unchecked, and the cold values can be much lower still, as Si₃N₄'s was at 100 K.", "at_300_k_w_per_m_k": 0.871, "along_x_y_and_z_at_300_k_w_per_m_k": [0.917, 0.912, 0.785], "by_temperature_w_per_m_k": {"100 K": 0.373, "150 K": 0.556, "200 K": 0.692, "250 K": 0.793, "300 K": 0.871, "400 K": 0.979, "500 K": 1.05, "600 K": 1.09}}, "dielectric_response": {"method": "Perturbation theory in r²SCAN+rVV10 by our DFT code, on a shifted 2×2×2 mesh, with the ions' part from the harmonic modes at Γ. One soft mode can dominate that part in a cell.", "known_error": "These weren't themselves checked against measurements. In 356 oxide cells both constants were a median 2% above those of a method in VASP, whose static constant erred by about 25% against measured oxides. That one was 1.6 to 1.8 times too high for five of nine films with much La or Zr, and only 0.4 to 0.6 of the four highest measured constants, those of Nb₂O₅, SrTa₂O₆, LaLuO₃ and a bismuth borate.", "electronic_dielectric_constant": 2.71, "static_dielectric_constant": 4.82, "mean_born_charges_e": {"B": 1.93, "N": -2.02, "O": -1.74, "Si": 3.08}}, "notes_on_the_results": {"caution": ["In this cell, as last relaxed in r²SCAN+rVV10 by our DFT code, boron has only two neighbours within 2 Å at 1 of 7 sites. The learned potential's fast quench often leaves such atoms, which a real glass needn't have. In r²SCAN+rVV10, cells with them typically have a harmonic mode at 1,800 to 2,100 cm⁻¹, which cells without them lack."]}, "run_times": ["r²SCAN+rVV10 relaxation, perturbation theory with a field and Allen–Feldman sums in our DFT code (96 atoms): 382 s on 16 vCPUs (AMD EPYC)."]}